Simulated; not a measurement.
{"formula": "Sr2Pd3Zn4Al", "space_group": "P-4m2", "property": "optical response and colour of a metal", "method": {"name": "r²SCAN", "program": "dft", "known_error": "In our tests on 21 metals, its reflectance near 633 nm missed the measured one by 4 percentage points in the median, but by 19 to 28 in copper, TiN and AuAl₂, and in an earlier test by 38 in VN."}, "notes": ["The spectrum is that of independent particles, without local fields or spin–orbit coupling. The free electrons' damping isn't calculated, but taken as 0.1 eV. The transitions between bands are smeared by 0.1 eV, and their lifetimes, which would smooth peaks and dips, are left out.", "A reflectance is a flat surface's at normal incidence, and the colour is that of its mirror reflection in daylight. They and ε are means over polarisations. The film is free-standing and has that mean ε, and the sunlight is AM1.5G. The sphere is far smaller than the wavelength, and a value for a range is a mean over photon energy.", "The lowest plasmon is taken as the first energy at which ε₁ rises through zero with an ε₂ under 2, or under 5 if that zero is sharp. The strongest peak of energy loss can lie far higher. Over 8 eV ε₁ often grazes zero, so the plasmon can be many eV wide, and another zero could have counted. Its energy hasn't been tested against measurement."], "values": {"unscreened_plasma_energy_of_free_electrons_eV": 5.0, "least_unscreened_plasma_energy_over_polarisations_eV": 4.21, "polarisation_of_plasmon_and_onset": "across c", "lowest_plasmon_eV": 11.28, "interband_onset_eV": null, "reflectance_percent": {"450 nm": 57, "550 nm": 68, "633 nm": 70, "650 nm": 71}, "permittivity_at_633_nm": {"ε1": -12, "ε2": 12}, "interband_ε2": {"0.5 eV": 80, "0.75 eV": 64, "1 eV": 38, "1.25 eV": 21, "1.5 eV": 20, "2 eV": 12, "3 eV": 6.5, "5 eV": 3.7}, "plasmonic_quality_−ε1/ε2_at_633_nm": 0.99, "colour_CIELAB": {"L*": 86, "a*": -2, "b*": 9, "C*": 9}, "sunlight_absorbed_by_an_opaque_piece_percent": 28, "daylight_through_a_10_nm_film_percent": 35, "width_of_hyperbolic_range_eV": 0.0, "absorption_of_a_small_sphere_in_water_um2_per_um3": {"400 to 700 nm": 28, "700 to 1350 nm": 4.0}, "mean_interband_ε2_from_800_to_2500_nm": 42}, "structure": {"cell": {"a": 4.23, "c": 11.087}, "sites": [["Sr", "2g", 0, 0.5, 0.2552], ["Pd", "1a", 0, 0, 0], ["Pd", "2g", 0, 0.5, 0.6302], ["Zn", "1c", 0.5, 0.5, 0.5], ["Zn", "1d", 0, 0, 0.5], ["Zn", "2g", 0, 0.5, 0.8635], ["Al", "1b", 0.5, 0.5, 0]], "relaxed_in": "r²SCAN", "starting_structure": "a calculated one from the Alexandria database"}, "ground_state": {"method": "r²SCAN", "program": "dft", "energy_above_hull_meV_per_atom": 75, "magnetic_order": "none"}, "notes_on_the_results": {"notes": ["The free electrons' plasma energy is 5.00 eV (5.3 across c and 4.2 along c). The plasmon is given for light polarised across c, where the crystal conducts best. That polarisation's ε₁ first rises through zero at 6.61 eV, but with an ε₂ of 2.1 that is too damped to count as a plasmon. With such a loss a zero counts only if its width is under a fifth of its energy, and this one's width is 1.78 eV. The lowest zero that is sharp, or has little loss, is the plasmon at 11.28 eV.", "For light polarised across c, the ε₂ of the transitions between bands is already over 1 at 0.3 eV, the lowest energy that is looked at, so no onset is given. A clear window, in which it stays under 1 just above the plasmon, is looked for only where the plasmon lies under 5 eV.", "At 633 nm, depending on the polarisation, it reflects 69% across c and 72% along c, a contrast of 3 points.", "The absorption of a small sphere of it in water has no strong, clear peak between 0.5 and 5 eV, but rises to 120 μm² per μm³ by 5 eV. The sphere's plasmon needs ε₁ near −3.5 and a small ε₂.", "From 4.01 eV to 4.08 eV, ε₁ is negative for one polarisation and positive for another. But to count as hyperbolic it has to be larger in size than ε₂ in both, and no such range is 0.05 eV wide. Within that stretch it comes nearest at 4.04 eV, where ε is −2.4 + 4.1i across c and 0.14 + 6.4i along c."]}, "run_times": {"this_property": ["r²SCAN single point with independent-particle optics (10 atoms, 300 k-points, 75-point k-mesh for the optics, 149 bands, k·p interpolation between the k-points): 2.6 min on 4 vCPUs (Intel Xeon)."]}}